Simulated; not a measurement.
{"material": "amorphous Dy₀.₇Hf₀.₃O₁.₆₅ on GaN", "family": "amorphous insulators on GaN and silicon carbide", "design": {"channel": "GaN", "host": "Dy", "guest": "Hf", "share": 0.3, "nitrogen": 0}, "what": "one periodic stack of amorphous Dy₀.₇Hf₀.₃O₁.₆₅ and GaN(0001), with two interfaces", "formula": "Dy28Ga120Hf12H18N120O75", "method": "Quenched from the melt with the learned potential PET-MAD, and partly relaxed in r²SCAN (our DFT code) with the channel's inner planes held. The barriers use this stack's line-up, HSE06 edges for the channel, and dielectric-dependent PBE0 edges for the vibrating glass. The channel is two mirrored halves, whose backs are capped with hydrogen and face each other across a gap.", "check_against_measurements": {"summary": "Barriers for holes were compared with 18 photoemission values from three groups, mostly of simple oxides on GaN. A change of insulator within one group's values was 0.63 eV off, against 1.03 eV for predicting no change, but among the metal oxides alone it was hardly better than predicting no change. Barriers for electrons failed the same check (1.6 eV off, no better than no change), and oxynitrides, the interface's own dipole and the other properties are unchecked.", "properties": {"barrier for holes": {"bar": "missed, with an error in a change of 0.63 eV, where 0.5 was allowed and predicting no change gives 1.03", "least_change_taken_as_resolved": "0.65 eV"}}, "failed": {"barrier for electrons": "an error in a change of 1.63 eV, against a bar of 0.50 and 1.60 for predicting no change"}}, "known_limit": "Against 12 measured cases on GaN and SiC, ten of this method's conduction edges were within about 0.8 eV, as often high as low. MgO's was about 3 eV too low, and that of an oxide of Al and Ti 1.5 eV too high. So a change in the barrier for electrons between insulators was no better than predicting none. Where our DFT code holds a lanthanide's 4f shell in the core, it uses pslibrary's PAW files with an added f projector. That projector was set by agreement with VASP, so a repeat in VASP isn't wholly independent.", "caveats": ["The learned potential treated Dy as Y. DFT has Dy with its 4f shell in the core, so the edges leave out any 4f levels.", "By our own rule, a cell is partly crystallised if its cations' strongest Bragg peak is over half a perfect crystal's. Glassy ones have 0.15 to 0.4 of it, and some lie between.", "The hybrid's gaps of these glasses can miss those of real films by about 2 eV either way. Silica's is 9.9 eV against a measured 8.9 (Afanas'ev and Stesmans, 2000), and MgO's barriers on GaN are 2.3 eV for holes and 0.1 for electrons, against a measured 1.2 and 2.8 (Supardan and colleagues, 2019)."], "quench_ps": 13.8, "partly_crystallised": false, "strongest_bragg_peak_of_the_cations": 0.413, "barriers_ev": {"electrons": 1.495, "holes": 1.221}, "r2scan_gap_at_one_k_point_ev": 2.298, "largest_force_left_ev_angstrom": 0.09, "structure_from_learned_potential": {"lattice_angstrom": [[9.567, 5.524, 0.0], [-9.567, 5.524, 0.0], [0.0, 0.0, 47.426]], "sites_fractional": [["Ga", 0.9952, 0.4947, 0.5918], ["Ga", 0.1708, 0.8389, 0.5926], ["Ga", 0.9949, 0.0001, 0.5929], ["Ga", 0.1632, 0.3312, 0.5931], ["Ga", 0.3326, 0.6689, 0.5836], ["Ga", 0.3293, 0.1644, 0.593], ["Ga", 0.4937, 0.4979, 0.5916], ["Ga", 0.6652, 0.8243, 0.592], ["Ga", 0.5063, 0.007, 0.5946], ["Ga", 0.6609, 0.3386, 0.5923], ["Ga", 0.8395, 0.6699, 0.5901], ["Ga", 0.832, 0.1666, 0.591], ["N", 0.163, 0.6666, 0.5785], ["N", 0.3372, 0.0007, 0.5789], ["N", 0.1636, 0.166, 0.5786], ["N", 0.3286, 0.4995, 0.5774], ["N", 0.5017, 0.8364, 0.5789], ["N", 0.4923, 0.3314, 0.5782], ["N", 0.6661, 0.6599, 0.5775], ["N", 0.8275, 0.9965, 0.5779], ["N", 0.6662, 0.1721, 0.5785], ["N", 0.8329, 0.4998, 0.5775], ["N", 0.0052, 0.8389, 0.5782], ["N", 0.0004, 0.3332, 0.578], ["Ga", 0.1638, 0.6667, 0.5363], ["Ga", 0.3344, 0.0006, 0.5377], ["Ga", 0.1663, 0.1662, 0.5376], ["Ga", 0.3326, 0.4976, 0.536], ["Ga", 0.503, 0.8368, 0.5366], ["Ga", 0.499, 0.3325, 0.5372], ["Ga", 0.6666, 0.6657, 0.5368], ["Ga", 0.8332, 0.9998, 0.5371], ["Ga", 0.6666, 0.1677, 0.5375], ["Ga", 0.8326, 0.4993, 0.5368], ["Ga", 0.001, 0.8349, 0.537], ["Ga", 0.0004, 0.3331, 0.5371], ["N", 0.0, 0.5, 0.5233], ["N", 0.1667, 0.8333, 0.5233], ["N", 0.0, 0.0, 0.5233], ["N", 0.1667, 0.3333, 0.5233], ["N", 0.3333, 0.6667, 0.5233], ["N", 0.3333, 0.1667, 0.5233], ["N", 0.5, 0.5, 0.5233], ["N", 0.6667, 0.8333, 0.5233], ["N", 0.5, 0.0, 0.5233], ["N", 0.6667, 0.3333, 0.5233], ["N", 0.8333, 0.6667, 0.5233], ["N", 0.8333, 0.1667, 0.5233], ["Ga", 0.0, 0.5, 0.4821], ["Ga", 0.1667, 0.8333, 0.4821], ["Ga", 0.0, 0.0, 0.4821], ["Ga", 0.1667, 0.3333, 0.4821], ["Ga", 0.3333, 0.6667, 0.4821], ["Ga", 0.3333, 0.1667, 0.4821], ["Ga", 0.5, 0.5, 0.4821], ["Ga", 0.6667, 0.8333, 0.4821], ["Ga", 0.5, 0.0, 0.4821], ["Ga", 0.6667, 0.3333, 0.4821], ["Ga", 0.8333, 0.6667, 0.4821], ["Ga", 0.8333, 0.1667, 0.4821], ["N", 0.1667, 0.6667, 0.4686], ["N", 0.3333, 1.0, 0.4686], ["N", 0.1667, 0.1667, 0.4686], ["N", 0.3333, 0.5, 0.4686], ["N", 0.5, 0.8333, 0.4686], ["N", 0.5, 0.3333, 0.4686], ["N", 0.6667, 0.6667, 0.4686], ["N", 0.8333, 1.0, 0.4686], ["N", 0.6667, 0.1667, 0.4686], ["N", 0.8333, 0.5, 0.4686], ["N", 0.0, 0.8333, 0.4686], ["N", 1.0, 0.3333, 0.4686], ["Ga", 0.1667, 0.6667, 0.4273], ["Ga", 0.3333, 1.0, 0.4273], ["Ga", 0.1667, 0.1667, 0.4273], ["Ga", 0.3333, 0.5, 0.4273], ["Ga", 0.5, 0.8333, 0.4273], ["Ga", 0.5, 0.3333, 0.4273], ["Ga", 0.6667, 0.6667, 0.4273], ["Ga", 0.8333, 1.0, 0.4273], ["Ga", 0.6667, 0.1667, 0.4273], ["Ga", 0.8333, 0.5, 0.4273], ["Ga", 0.0, 0.8333, 0.4273], ["Ga", 1.0, 0.3333, 0.4273], ["N", 0.0, 0.5, 0.4138], ["N", 0.1667, 0.8333, 0.4138], ["N", 0.0, 0.0, 0.4138], ["N", 0.1667, 0.3333, 0.4138], ["N", 0.3333, 0.6667, 0.4138], ["N", 0.3333, 0.1667, 0.4138], ["N", 0.5, 0.5, 0.4138], ["N", 0.6667, 0.8333, 0.4138], ["N", 0.5, 0.0, 0.4138], ["N", 0.6667, 0.3333, 0.4138], ["N", 0.8333, 0.6667, 0.4138], ["N", 0.8333, 0.1667, 0.4138], ["Ga", 0.0, 0.5, 0.3726], ["Ga", 0.1667, 0.8333, 0.3726], ["Ga", 0.0, 0.0, 0.3726], ["Ga", 0.1667, 0.3333, 0.3726], ["Ga", 0.3333, 0.6667, 0.3726], ["Ga", 0.3333, 0.1667, 0.3726], ["Ga", 0.5, 0.5, 0.3726], ["Ga", 0.6667, 0.8333, 0.3726], ["Ga", 0.5, 0.0, 0.3726], ["Ga", 0.6667, 0.3333, 0.3726], ["Ga", 0.8333, 0.6667, 0.3726], ["Ga", 0.8333, 0.1667, 0.3726], ["N", 0.1667, 0.6667, 0.3591], ["N", 0.3333, 1.0, 0.3591], ["N", 0.1667, 0.1667, 0.3591], ["N", 0.3333, 0.5, 0.3591], ["N", 0.5, 0.8333, 0.3591], ["N", 0.5, 0.3333, 0.3591], ["N", 0.6667, 0.6667, 0.3591], ["N", 0.8333, 1.0, 0.3591], ["N", 0.6667, 0.1667, 0.3591], ["N", 0.8333, 0.5, 0.3591], ["N", 0.0, 0.8333, 0.3591], ["N", 1.0, 0.3333, 0.3591], ["H", 0.3333, 1.0, 0.3376], ["H", 0.1667, 0.1667, 0.3376], ["H", 0.3333, 0.5, 0.3376], ["H", 0.5, 0.8333, 0.3376], ["H", 0.6667, 0.6667, 0.3376], ["H", 0.6667, 0.1667, 0.3376], ["H", 0.8333, 0.5, 0.3376], ["H", 0.0, 0.8333, 0.3376], ["H", 1.0, 0.3333, 0.3376], ["Ga", 0.008, 0.5023, 0.9997], ["Ga", 0.1646, 0.8334, 0.9986], ["Ga", 0.0009, 0.0053, 0.0021], ["Ga", 0.1712, 0.3353, 0.9993], ["Ga", 0.3372, 0.6767, 0.0012], ["Ga", 0.3233, 0.1569, 0.9984], ["Ga", 0.5008, 0.5059, 0.9982], ["Ga", 0.6692, 0.8434, 0.0005], ["Ga", 0.5012, 0.0081, 0.9995], ["Ga", 0.666, 0.3375, 0.0077], ["Ga", 0.8376, 0.6713, 0.999], ["Ga", 0.8341, 0.1772, 0.9997], ["N", 0.1675, 0.6712, 0.0141], ["N", 0.3313, 0.9979, 0.0132], ["N", 0.1691, 0.1705, 0.0146], ["N", 0.3369, 0.5068, 0.0132], ["N", 0.5037, 0.843, 0.0143], ["N", 0.4944, 0.3321, 0.012], ["N", 0.6699, 0.6719, 0.0124], ["N", 0.8345, 0.0094, 0.0138], ["N", 0.6665, 0.1713, 0.0148], ["N", 0.8372, 0.5031, 0.013], ["N", 0.9999, 0.8356, 0.0138], ["N", 0.0049, 0.3369, 0.0136], ["Ga", 0.1672, 0.668, 0.0548], ["Ga", 0.3328, 0.9992, 0.0543], ["Ga", 0.1672, 0.1675, 0.055], ["Ga", 0.3334, 0.5007, 0.0543], ["Ga", 0.5005, 0.8344, 0.0549], ["Ga", 0.4965, 0.3329, 0.0549], ["Ga", 0.6672, 0.6675, 0.054], ["Ga", 0.8334, 0.0011, 0.0548], ["Ga", 0.6666, 0.1649, 0.0558], ["Ga", 0.8363, 0.5026, 0.0553], ["Ga", 0.0007, 0.8337, 0.0546], ["Ga", 0.0011, 0.3337, 0.0545], ["N", 0.0, 0.5, 0.0683], ["N", 0.1667, 0.8333, 0.0683], ["N", 0.0, 0.0, 0.0683], ["N", 0.1667, 0.3333, 0.0683], ["N", 0.3333, 0.6667, 0.0683], ["N", 0.3333, 0.1667, 0.0683], ["N", 0.5, 0.5, 0.0683], ["N", 0.6667, 0.8333, 0.0683], ["N", 0.5, 0.0, 0.0683], ["N", 0.6667, 0.3333, 0.0683], ["N", 0.8333, 0.6667, 0.0683], ["N", 0.8333, 0.1667, 0.0683], ["Ga", 0.0, 0.5, 0.1095], ["Ga", 0.1667, 0.8333, 0.1095], ["Ga", 0.0, 0.0, 0.1095], ["Ga", 0.1667, 0.3333, 0.1095], ["Ga", 0.3333, 0.6667, 0.1095], ["Ga", 0.3333, 0.1667, 0.1095], ["Ga", 0.5, 0.5, 0.1095], ["Ga", 0.6667, 0.8333, 0.1095], ["Ga", 0.5, 0.0, 0.1095], ["Ga", 0.6667, 0.3333, 0.1095], ["Ga", 0.8333, 0.6667, 0.1095], ["Ga", 0.8333, 0.1667, 0.1095], ["N", 0.1667, 0.6667, 0.123], ["N", 0.3333, 1.0, 0.123], ["N", 0.1667, 0.1667, 0.123], ["N", 0.3333, 0.5, 0.123], ["N", 0.5, 0.8333, 0.123], ["N", 0.5, 0.3333, 0.123], ["N", 0.6667, 0.6667, 0.123], ["N", 0.8333, 1.0, 0.123], ["N", 0.6667, 0.1667, 0.123], ["N", 0.8333, 0.5, 0.123], ["N", 0.0, 0.8333, 0.123], ["N", 1.0, 0.3333, 0.123], ["Ga", 0.1667, 0.6667, 0.1643], ["Ga", 0.3333, 1.0, 0.1643], ["Ga", 0.1667, 0.1667, 0.1643], ["Ga", 0.3333, 0.5, 0.1643], ["Ga", 0.5, 0.8333, 0.1643], ["Ga", 0.5, 0.3333, 0.1643], ["Ga", 0.6667, 0.6667, 0.1643], ["Ga", 0.8333, 1.0, 0.1643], ["Ga", 0.6667, 0.1667, 0.1643], ["Ga", 0.8333, 0.5, 0.1643], ["Ga", 0.0, 0.8333, 0.1643], ["Ga", 1.0, 0.3333, 0.1643], ["N", 0.0, 0.5, 0.1778], ["N", 0.1667, 0.8333, 0.1778], ["N", 0.0, 0.0, 0.1778], ["N", 0.1667, 0.3333, 0.1778], ["N", 0.3333, 0.6667, 0.1778], ["N", 0.3333, 0.1667, 0.1778], ["N", 0.5, 0.5, 0.1778], ["N", 0.6667, 0.8333, 0.1778], ["N", 0.5, 0.0, 0.1778], ["N", 0.6667, 0.3333, 0.1778], ["N", 0.8333, 0.6667, 0.1778], ["N", 0.8333, 0.1667, 0.1778], ["Ga", 0.0, 0.5, 0.219], ["Ga", 0.1667, 0.8333, 0.219], ["Ga", 0.0, 0.0, 0.219], ["Ga", 0.1667, 0.3333, 0.219], ["Ga", 0.3333, 0.6667, 0.219], ["Ga", 0.3333, 0.1667, 0.219], ["Ga", 0.5, 0.5, 0.219], ["Ga", 0.6667, 0.8333, 0.219], ["Ga", 0.5, 0.0, 0.219], ["Ga", 0.6667, 0.3333, 0.219], ["Ga", 0.8333, 0.6667, 0.219], ["Ga", 0.8333, 0.1667, 0.219], ["N", 0.1667, 0.6667, 0.2325], ["N", 0.3333, 1.0, 0.2325], ["N", 0.1667, 0.1667, 0.2325], ["N", 0.3333, 0.5, 0.2325], ["N", 0.5, 0.8333, 0.2325], ["N", 0.5, 0.3333, 0.2325], ["N", 0.6667, 0.6667, 0.2325], ["N", 0.8333, 1.0, 0.2325], ["N", 0.6667, 0.1667, 0.2325], ["N", 0.8333, 0.5, 0.2325], ["N", 0.0, 0.8333, 0.2325], ["N", 1.0, 0.3333, 0.2325], ["H", 0.3333, 1.0, 0.2541], ["H", 0.1667, 0.1667, 0.2541], ["H", 0.3333, 0.5, 0.2541], ["H", 0.5, 0.8333, 0.2541], ["H", 0.6667, 0.6667, 0.2541], ["H", 0.6667, 0.1667, 0.2541], ["H", 0.8333, 0.5, 0.2541], ["H", 0.0, 0.8333, 0.2541], ["H", 1.0, 0.3333, 0.2541], ["O", 0.1861, 0.1346, 0.9098], ["O", 0.7629, 0.771, 0.7375], ["O", 0.9461, 0.4015, 0.7252], ["Hf", 0.4626, 0.1745, 0.7813], ["Dy", 0.1437, 0.983, 0.8184], ["Hf", 0.1111, 0.9709, 0.9353], ["O", 0.2917, 0.1243, 0.6919], ["O", 0.3015, 0.5392, 0.7277], ["Dy", 0.3575, 0.3371, 0.717], ["O", 0.4988, 0.4969, 0.687], ["O", 0.0029, 0.2748, 0.9058], ["O", 0.589, 0.0548, 0.8287], ["Dy", 0.3861, 0.5924, 0.7696], ["Dy", 0.3879, 0.8693, 0.8187], ["O", 0.0749, 0.8061, 0.9046], ["O", 0.9702, 0.7824, 0.8004], ["O", 0.6583, 0.3701, 0.6305], ["Dy", 0.2342, 0.5185, 0.9361], ["O", 0.6518, 0.324, 0.7961], ["O", 0.3468, 0.2066, 0.813], ["O", 0.839, 0.5174, 0.6762], ["O", 0.3146, 0.9681, 0.7863], ["O", 0.9812, 0.3068, 0.8454], ["O", 0.1691, 0.7372, 0.7394], ["Dy", 0.9642, 0.2302, 0.7102], ["O", 0.986, 0.4941, 0.631], ["O", 0.3515, 0.7102, 0.9629], ["Dy", 0.3657, 0.3091, 0.9343], ["Dy", 0.6716, 0.586, 0.6516], ["Dy", 0.7875, 0.3129, 0.6531], ["O", 0.474, 0.5071, 0.6298], ["O", 0.2579, 0.6615, 0.7977], ["O", 0.7574, 0.1409, 0.6868], ["Hf", 0.9943, 0.6383, 0.9362], ["O", 0.0422, 0.5251, 0.9616], ["O", 0.5216, 0.0378, 0.9611], ["Dy", 0.1384, 0.2456, 0.8767], ["Dy", 0.325, 0.505, 0.6602], ["Dy", 0.7826, 0.9797, 0.6528], ["O", 0.5092, 0.7949, 0.7382], ["O", 0.5138, 0.5074, 0.9598], ["O", 0.0006, 0.0133, 0.9638], ["Dy", 0.8782, 0.8401, 0.8743], ["Hf", 0.9203, 0.8775, 0.7086], ["Dy", 0.8965, 0.0963, 0.9355], ["O", 0.3933, 0.9297, 0.703], ["O", 0.8167, 0.4751, 0.8549], ["O", 0.5794, 0.1509, 0.7507], ["O", 0.1322, 0.6053, 0.9088], ["O", 0.2808, 0.4376, 0.8482], ["O", 0.8726, 0.6829, 0.6288], ["O", 0.2345, 0.8875, 0.8455], ["Hf", 0.4038, 0.4046, 0.8213], ["Hf", 0.016, 0.6666, 0.6522], ["O", 0.7008, 0.6244, 0.8949], ["O", 0.8237, 0.1364, 0.7453], ["Dy", 0.6184, 0.0207, 0.7239], ["O", 0.5006, 0.7076, 0.9169], ["O", 0.5424, 0.5793, 0.8011], ["O", 0.7043, 0.2315, 0.8795], ["O", 0.6887, 0.8403, 0.866], ["Hf", 0.2316, 0.7718, 0.8796], ["Hf", 0.572, 0.6749, 0.7128], ["O", 0.3588, 0.204, 0.7513], ["Dy", 0.3552, 0.0025, 0.6578], ["Hf", 0.501, 0.8693, 0.9385], ["Hf", 0.3069, 0.715, 0.7106], ["Dy", 0.6839, 0.6963, 0.9378], ["O", 0.0575, 0.9576, 0.7388], ["O", 0.1961, 0.3409, 0.9613], ["O", 0.669, 0.8621, 0.9617], ["O", 0.178, 0.3392, 0.6316], ["Dy", 0.7331, 0.6389, 0.7735], ["Hf", 0.1352, 0.4666, 0.8223], ["O", 0.5229, 0.4385, 0.8568], ["O", 0.1281, 0.5925, 0.8533], ["O", 0.1895, 0.3222, 0.6895], ["O", 0.1314, 0.8219, 0.9599], ["Dy", 0.8099, 0.3208, 0.7616], ["O", 0.5212, 0.0199, 0.6332], ["O", 0.4064, 0.7744, 0.8589], ["O", 0.2516, 0.4098, 0.7953], ["O", 0.6651, 0.7926, 0.6295], ["O", 0.8321, 0.1715, 0.6294], ["O", 0.4472, 0.7122, 0.6833], ["O", 0.8995, 0.9078, 0.9166], ["O", 0.3162, 0.4322, 0.9039], ["Dy", 0.4865, 0.6204, 0.8756], ["O", 0.9546, 0.0462, 0.6875], ["O", 0.0179, 0.7926, 0.6884], ["O", 0.0464, 0.0327, 0.8527], ["O", 0.5312, 0.5305, 0.7447], ["O", 0.1839, 0.826, 0.6323], ["Dy", 0.9619, 0.4272, 0.8824], ["O", 0.9758, 0.008, 0.6311], ["Hf", 0.6676, 0.435, 0.8833], ["Dy", 0.2573, 0.9902, 0.73], ["Dy", 0.9669, 0.5944, 0.7148], ["O", 0.6824, 0.0259, 0.9171], ["O", 0.8356, 0.4669, 0.9153], ["Dy", 0.6771, 0.2188, 0.9291], ["O", 0.8606, 0.5568, 0.7566], ["O", 0.2876, 0.1193, 0.9605], ["O", 0.7314, 0.7691, 0.6839], ["O", 0.1482, 0.6328, 0.6826], ["O", 0.3074, 0.1354, 0.6313], ["O", 0.844, 0.6585, 0.9598], ["O", 0.9674, 0.4359, 0.797], ["Dy", 0.7603, 0.2828, 0.8315], ["Dy", 0.6046, 0.979, 0.8727], ["O", 0.8257, 0.211, 0.9622], ["Dy", 0.1517, 0.1551, 0.6568], ["Dy", 0.062, 0.6688, 0.7819], ["O", 0.3983, 0.8972, 0.905], ["O", 0.5467, 0.3077, 0.9152]]}, "structure_after_r2scan": {"lattice_angstrom": [[9.567, 5.524, 0.0], [-9.567, 5.524, 0.0], [0.0, 0.0, 47.426]], "sites_fractional": [["Ga", 0.9943, 0.4943, 0.5927], ["Ga", 0.1701, 0.8371, 0.5925], ["Ga", 0.9937, 0.9989, 0.5926], ["Ga", 0.1628, 0.3285, 0.5928], ["Ga", 0.3323, 0.6671, 0.5837], ["Ga", 0.3295, 0.1619, 0.593], ["Ga", 0.4956, 0.4961, 0.5907], ["Ga", 0.6649, 0.8241, 0.5918], ["Ga", 0.5054, 0.0025, 0.594], ["Ga", 0.6615, 0.3342, 0.593], ["Ga", 0.8398, 0.6688, 0.5892], ["Ga", 0.8317, 0.1685, 0.5917], ["N", 0.1623, 0.6649, 0.5788], ["N", 0.3367, 0.9984, 0.5787], ["N", 0.1639, 0.1642, 0.5785], ["N", 0.3286, 0.4975, 0.5775], ["N", 0.5014, 0.8334, 0.5782], ["N", 0.4936, 0.3289, 0.5782], ["N", 0.667, 0.6604, 0.5772], ["N", 0.8271, 0.9978, 0.5781], ["N", 0.6653, 0.1692, 0.5783], ["N", 0.8324, 0.4976, 0.5777], ["N", 0.0058, 0.8388, 0.5779], ["N", 0.0007, 0.3337, 0.5784], ["Ga", 0.1635, 0.6664, 0.5365], ["Ga", 0.3344, 0.0004, 0.5377], ["Ga", 0.1665, 0.166, 0.5376], ["Ga", 0.3324, 0.4973, 0.5361], ["Ga", 0.5028, 0.8364, 0.5365], ["Ga", 0.4992, 0.3318, 0.5373], ["Ga", 0.6669, 0.666, 0.5366], ["Ga", 0.8331, 0.0003, 0.5373], ["Ga", 0.6665, 0.1674, 0.5376], ["Ga", 0.8325, 0.4987, 0.537], ["Ga", 0.0014, 0.8353, 0.537], ["Ga", 0.0002, 0.3332, 0.5373], ["N", 0.0, 0.5, 0.5233], ["N", 0.1667, 0.8333, 0.5233], ["N", 0.0, 0.0, 0.5233], ["N", 0.1667, 0.3333, 0.5233], ["N", 0.3333, 0.6667, 0.5233], ["N", 0.3333, 0.1667, 0.5233], ["N", 0.5, 0.5, 0.5233], ["N", 0.6667, 0.8333, 0.5233], ["N", 0.5, 0.0, 0.5233], ["N", 0.6667, 0.3333, 0.5233], ["N", 0.8333, 0.6667, 0.5233], ["N", 0.8333, 0.1667, 0.5233], ["Ga", 0.0, 0.5, 0.4821], ["Ga", 0.1667, 0.8333, 0.4821], ["Ga", 0.0, 0.0, 0.4821], ["Ga", 0.1667, 0.3333, 0.4821], ["Ga", 0.3333, 0.6667, 0.4821], ["Ga", 0.3333, 0.1667, 0.4821], ["Ga", 0.5, 0.5, 0.4821], ["Ga", 0.6667, 0.8333, 0.4821], ["Ga", 0.5, 0.0, 0.4821], ["Ga", 0.6667, 0.3333, 0.4821], ["Ga", 0.8333, 0.6667, 0.4821], ["Ga", 0.8333, 0.1667, 0.4821], ["N", 0.1667, 0.6667, 0.4686], ["N", 0.3333, 1.0, 0.4686], ["N", 0.1667, 0.1667, 0.4686], ["N", 0.3333, 0.5, 0.4686], ["N", 0.5, 0.8333, 0.4686], ["N", 0.5, 0.3333, 0.4686], ["N", 0.6667, 0.6667, 0.4686], ["N", 0.8333, 1.0, 0.4686], ["N", 0.6667, 0.1667, 0.4686], ["N", 0.8333, 0.5, 0.4686], ["N", 0.0, 0.8333, 0.4686], ["N", 1.0, 0.3333, 0.4686], ["Ga", 0.1667, 0.6667, 0.4273], ["Ga", 0.3333, 1.0, 0.4273], ["Ga", 0.1667, 0.1667, 0.4273], ["Ga", 0.3333, 0.5, 0.4273], ["Ga", 0.5, 0.8333, 0.4273], ["Ga", 0.5, 0.3333, 0.4273], ["Ga", 0.6667, 0.6667, 0.4273], ["Ga", 0.8333, 1.0, 0.4273], ["Ga", 0.6667, 0.1667, 0.4273], ["Ga", 0.8333, 0.5, 0.4273], ["Ga", 0.0, 0.8333, 0.4273], ["Ga", 1.0, 0.3333, 0.4273], ["N", 0.0, 0.5, 0.4138], ["N", 0.1667, 0.8333, 0.4138], ["N", 0.0, 0.0, 0.4138], ["N", 0.1667, 0.3333, 0.4138], ["N", 0.3333, 0.6667, 0.4138], ["N", 0.3333, 0.1667, 0.4138], ["N", 0.5, 0.5, 0.4138], ["N", 0.6667, 0.8333, 0.4138], ["N", 0.5, 0.0, 0.4138], ["N", 0.6667, 0.3333, 0.4138], ["N", 0.8333, 0.6667, 0.4138], ["N", 0.8333, 0.1667, 0.4138], ["Ga", 0.0, 0.5, 0.3726], ["Ga", 0.1667, 0.8333, 0.3726], ["Ga", 0.0, 0.0, 0.3726], ["Ga", 0.1667, 0.3333, 0.3726], ["Ga", 0.3333, 0.6667, 0.3726], ["Ga", 0.3333, 0.1667, 0.3726], ["Ga", 0.5, 0.5, 0.3726], ["Ga", 0.6667, 0.8333, 0.3726], ["Ga", 0.5, 0.0, 0.3726], ["Ga", 0.6667, 0.3333, 0.3726], ["Ga", 0.8333, 0.6667, 0.3726], ["Ga", 0.8333, 0.1667, 0.3726], ["N", 0.1667, 0.6667, 0.3591], ["N", 0.3333, 1.0, 0.3591], ["N", 0.1667, 0.1667, 0.3591], ["N", 0.3333, 0.5, 0.3591], ["N", 0.5, 0.8333, 0.3591], ["N", 0.5, 0.3333, 0.3591], ["N", 0.6667, 0.6667, 0.3591], ["N", 0.8333, 1.0, 0.3591], ["N", 0.6667, 0.1667, 0.3591], ["N", 0.8333, 0.5, 0.3591], ["N", 0.0, 0.8333, 0.3591], ["N", 1.0, 0.3333, 0.3591], ["H", 0.3333, 1.0, 0.3376], ["H", 0.1667, 0.1667, 0.3376], ["H", 0.3333, 0.5, 0.3376], ["H", 0.5, 0.8333, 0.3376], ["H", 0.6667, 0.6667, 0.3376], ["H", 0.6667, 0.1667, 0.3376], ["H", 0.8333, 0.5, 0.3376], ["H", 0.0, 0.8333, 0.3376], ["H", 1.0, 0.3333, 0.3376], ["Ga", 0.0081, 0.499, 0.9998], ["Ga", 0.164, 0.8297, 0.9985], ["Ga", 0.0004, 0.0018, 0.0018], ["Ga", 0.1706, 0.3318, 0.9991], ["Ga", 0.3365, 0.6731, 0.0014], ["Ga", 0.3219, 0.1525, 0.9985], ["Ga", 0.4994, 0.5016, 0.998], ["Ga", 0.6688, 0.8392, 0.0001], ["Ga", 0.5009, 0.0044, 0.9993], ["Ga", 0.6661, 0.3349, 0.0074], ["Ga", 0.8374, 0.6675, 0.9987], ["Ga", 0.8339, 0.1739, 0.9994], ["N", 0.1675, 0.6685, 0.0141], ["N", 0.3311, 0.9944, 0.0132], ["N", 0.1681, 0.1669, 0.0145], ["N", 0.3361, 0.5035, 0.0132], ["N", 0.504, 0.8399, 0.014], ["N", 0.4938, 0.3288, 0.0119], ["N", 0.6694, 0.6681, 0.0121], ["N", 0.8339, 0.0059, 0.0135], ["N", 0.6662, 0.1684, 0.0145], ["N", 0.8376, 0.5005, 0.013], ["N", 0.9995, 0.8326, 0.0136], ["N", 0.0043, 0.3334, 0.0135], ["Ga", 0.1671, 0.6677, 0.0547], ["Ga", 0.3326, 0.9987, 0.0542], ["Ga", 0.1669, 0.1672, 0.0549], ["Ga", 0.3333, 0.5003, 0.0542], ["Ga", 0.5006, 0.8344, 0.0547], ["Ga", 0.4964, 0.3325, 0.0547], ["Ga", 0.6671, 0.6671, 0.0538], ["Ga", 0.8333, 0.0009, 0.0545], ["Ga", 0.6666, 0.1646, 0.0556], ["Ga", 0.8363, 0.5024, 0.0551], ["Ga", 0.0004, 0.8333, 0.0545], ["Ga", 0.0011, 0.3332, 0.0544], ["N", 0.0, 0.5, 0.0683], ["N", 0.1667, 0.8333, 0.0683], ["N", 0.0, 0.0, 0.0683], ["N", 0.1667, 0.3333, 0.0683], ["N", 0.3333, 0.6667, 0.0683], ["N", 0.3333, 0.1667, 0.0683], ["N", 0.5, 0.5, 0.0683], ["N", 0.6667, 0.8333, 0.0683], ["N", 0.5, 0.0, 0.0683], ["N", 0.6667, 0.3333, 0.0683], ["N", 0.8333, 0.6667, 0.0683], ["N", 0.8333, 0.1667, 0.0683], ["Ga", 0.0, 0.5, 0.1095], ["Ga", 0.1667, 0.8333, 0.1095], ["Ga", 0.0, 0.0, 0.1095], ["Ga", 0.1667, 0.3333, 0.1095], ["Ga", 0.3333, 0.6667, 0.1095], ["Ga", 0.3333, 0.1667, 0.1095], ["Ga", 0.5, 0.5, 0.1095], ["Ga", 0.6667, 0.8333, 0.1095], ["Ga", 0.5, 0.0, 0.1095], ["Ga", 0.6667, 0.3333, 0.1095], ["Ga", 0.8333, 0.6667, 0.1095], ["Ga", 0.8333, 0.1667, 0.1095], ["N", 0.1667, 0.6667, 0.123], ["N", 0.3333, 1.0, 0.123], ["N", 0.1667, 0.1667, 0.123], ["N", 0.3333, 0.5, 0.123], ["N", 0.5, 0.8333, 0.123], ["N", 0.5, 0.3333, 0.123], ["N", 0.6667, 0.6667, 0.123], ["N", 0.8333, 1.0, 0.123], ["N", 0.6667, 0.1667, 0.123], ["N", 0.8333, 0.5, 0.123], ["N", 0.0, 0.8333, 0.123], ["N", 1.0, 0.3333, 0.123], ["Ga", 0.1667, 0.6667, 0.1643], ["Ga", 0.3333, 1.0, 0.1643], ["Ga", 0.1667, 0.1667, 0.1643], ["Ga", 0.3333, 0.5, 0.1643], ["Ga", 0.5, 0.8333, 0.1643], ["Ga", 0.5, 0.3333, 0.1643], ["Ga", 0.6667, 0.6667, 0.1643], ["Ga", 0.8333, 1.0, 0.1643], ["Ga", 0.6667, 0.1667, 0.1643], ["Ga", 0.8333, 0.5, 0.1643], ["Ga", 0.0, 0.8333, 0.1643], ["Ga", 1.0, 0.3333, 0.1643], ["N", 0.0, 0.5, 0.1778], ["N", 0.1667, 0.8333, 0.1778], ["N", 0.0, 0.0, 0.1778], ["N", 0.1667, 0.3333, 0.1778], ["N", 0.3333, 0.6667, 0.1778], ["N", 0.3333, 0.1667, 0.1778], ["N", 0.5, 0.5, 0.1778], ["N", 0.6667, 0.8333, 0.1778], ["N", 0.5, 0.0, 0.1778], ["N", 0.6667, 0.3333, 0.1778], ["N", 0.8333, 0.6667, 0.1778], ["N", 0.8333, 0.1667, 0.1778], ["Ga", 0.0, 0.5, 0.219], ["Ga", 0.1667, 0.8333, 0.219], ["Ga", 0.0, 0.0, 0.219], ["Ga", 0.1667, 0.3333, 0.219], ["Ga", 0.3333, 0.6667, 0.219], ["Ga", 0.3333, 0.1667, 0.219], ["Ga", 0.5, 0.5, 0.219], ["Ga", 0.6667, 0.8333, 0.219], ["Ga", 0.5, 0.0, 0.219], ["Ga", 0.6667, 0.3333, 0.219], ["Ga", 0.8333, 0.6667, 0.219], ["Ga", 0.8333, 0.1667, 0.219], ["N", 0.1667, 0.6667, 0.2325], ["N", 0.3333, 1.0, 0.2325], ["N", 0.1667, 0.1667, 0.2325], ["N", 0.3333, 0.5, 0.2325], ["N", 0.5, 0.8333, 0.2325], ["N", 0.5, 0.3333, 0.2325], ["N", 0.6667, 0.6667, 0.2325], ["N", 0.8333, 1.0, 0.2325], ["N", 0.6667, 0.1667, 0.2325], ["N", 0.8333, 0.5, 0.2325], ["N", 0.0, 0.8333, 0.2325], ["N", 1.0, 0.3333, 0.2325], ["H", 0.3333, 1.0, 0.2541], ["H", 0.1667, 0.1667, 0.2541], ["H", 0.3333, 0.5, 0.2541], ["H", 0.5, 0.8333, 0.2541], ["H", 0.6667, 0.6667, 0.2541], ["H", 0.6667, 0.1667, 0.2541], ["H", 0.8333, 0.5, 0.2541], ["H", 0.0, 0.8333, 0.2541], ["H", 1.0, 0.3333, 0.2541], ["O", 0.1836, 0.1204, 0.9097], ["O", 0.7623, 0.7266, 0.7351], ["O", 0.8829, 0.3771, 0.7168], ["Hf", 0.4539, 0.1519, 0.7808], ["Dy", 0.1411, 0.9689, 0.8189], ["Hf", 0.1066, 0.9581, 0.9354], ["O", 0.2892, 0.1111, 0.6898], ["O", 0.2108, 0.5328, 0.7377], ["Dy", 0.3691, 0.3152, 0.7132], ["O", 0.5088, 0.4939, 0.6852], ["O", 0.9946, 0.2527, 0.9049], ["O", 0.5871, 0.0346, 0.8298], ["Dy", 0.3653, 0.5708, 0.7688], ["Dy", 0.3837, 0.8532, 0.8194], ["O", 0.0701, 0.7904, 0.9045], ["O", 0.9642, 0.7683, 0.7992], ["O", 0.6587, 0.3561, 0.6311], ["Dy", 0.2409, 0.5133, 0.9361], ["O", 0.644, 0.296, 0.7962], ["O", 0.3375, 0.188, 0.8121], ["O", 0.8252, 0.5372, 0.6749], ["O", 0.3063, 0.9479, 0.7871], ["O", 0.9765, 0.289, 0.8455], ["O", 0.1403, 0.7418, 0.7393], ["Dy", 0.9633, 0.2351, 0.7102], ["O", 0.9851, 0.4995, 0.632], ["O", 0.3514, 0.7021, 0.9631], ["Dy", 0.3615, 0.2962, 0.9343], ["Dy", 0.677, 0.6072, 0.651], ["Dy", 0.7924, 0.3225, 0.6569], ["O", 0.48, 0.5045, 0.6287], ["O", 0.2524, 0.6457, 0.7993], ["O", 0.7419, 0.1243, 0.6862], ["Hf", 0.9909, 0.624, 0.9362], ["O", 0.0421, 0.5156, 0.9618], ["O", 0.5196, 0.0279, 0.9608], ["Dy", 0.135, 0.2304, 0.8765], ["Dy", 0.3285, 0.4907, 0.6591], ["Dy", 0.7764, 0.9881, 0.6526], ["O", 0.4988, 0.7736, 0.7383], ["O", 0.5087, 0.4978, 0.9595], ["O", 0.9975, 0.0031, 0.9635], ["Dy", 0.8739, 0.8229, 0.8748], ["Hf", 0.9112, 0.8834, 0.7083], ["Dy", 0.8897, 0.0809, 0.9353], ["O", 0.3812, 0.9153, 0.7038], ["O", 0.8112, 0.4562, 0.8547], ["O", 0.5756, 0.1313, 0.751], ["O", 0.1277, 0.5888, 0.9091], ["O", 0.2802, 0.4245, 0.8482], ["O", 0.8733, 0.6878, 0.6274], ["O", 0.2278, 0.8692, 0.8456], ["Hf", 0.4001, 0.3881, 0.8204], ["Hf", 0.0108, 0.6707, 0.6528], ["O", 0.6938, 0.6073, 0.8945], ["O", 0.8253, 0.1303, 0.7438], ["Dy", 0.6105, 0.0049, 0.7228], ["O", 0.4929, 0.6926, 0.9169], ["O", 0.5424, 0.5565, 0.7993], ["O", 0.6988, 0.2171, 0.8798], ["O", 0.6844, 0.822, 0.8658], ["Hf", 0.2253, 0.7538, 0.8798], ["Hf", 0.5645, 0.6627, 0.7127], ["O", 0.3588, 0.1849, 0.7496], ["Dy", 0.3553, 0.9936, 0.6573], ["Hf", 0.4986, 0.8587, 0.9384], ["Hf", 0.2764, 0.6983, 0.7126], ["Dy", 0.6799, 0.6833, 0.9373], ["O", 0.0469, 0.9795, 0.7376], ["O", 0.1956, 0.333, 0.9612], ["O", 0.6683, 0.8519, 0.9611], ["O", 0.1747, 0.3289, 0.6313], ["Dy", 0.7543, 0.6453, 0.7778], ["Hf", 0.1294, 0.4486, 0.8226], ["O", 0.5166, 0.4179, 0.8564], ["O", 0.1219, 0.5747, 0.8539], ["O", 0.2015, 0.3213, 0.6903], ["O", 0.1281, 0.8106, 0.9599], ["Dy", 0.7978, 0.3063, 0.7607], ["O", 0.5158, 0.9989, 0.6324], ["O", 0.4007, 0.7565, 0.8595], ["O", 0.244, 0.3904, 0.7959], ["O", 0.6629, 0.7942, 0.6294], ["O", 0.831, 0.1839, 0.63], ["O", 0.4091, 0.67, 0.6875], ["O", 0.8937, 0.8906, 0.9169], ["O", 0.3122, 0.4175, 0.9037], ["Dy", 0.4797, 0.6007, 0.8755], ["O", 0.9506, 0.0546, 0.6861], ["O", 0.0156, 0.8073, 0.6889], ["O", 0.0414, 0.0146, 0.8531], ["O", 0.4796, 0.5043, 0.7406], ["O", 0.1814, 0.8235, 0.6322], ["Dy", 0.9567, 0.4098, 0.8827], ["O", 0.9699, 0.0071, 0.6305], ["Hf", 0.6614, 0.4169, 0.8829], ["Dy", 0.234, 0.9744, 0.7285], ["Dy", 0.9356, 0.5909, 0.7155], ["O", 0.6781, 0.0116, 0.9169], ["O", 0.8322, 0.4525, 0.9155], ["Dy", 0.6738, 0.2066, 0.9286], ["O", 0.8536, 0.5387, 0.7596], ["O", 0.2831, 0.1081, 0.9609], ["O", 0.7183, 0.7895, 0.6846], ["O", 0.1197, 0.6278, 0.6848], ["O", 0.305, 0.1276, 0.6311], ["O", 0.84, 0.6461, 0.9596], ["O", 0.9639, 0.4165, 0.7963], ["Dy", 0.7574, 0.2626, 0.8314], ["Dy", 0.5983, 0.9587, 0.8731], ["O", 0.8227, 0.2, 0.9616], ["Dy", 0.1459, 0.1451, 0.6565], ["Dy", 0.0639, 0.6521, 0.7815], ["O", 0.3941, 0.8822, 0.905], ["O", 0.5422, 0.2947, 0.9155]]}, "definitions": "The barrier for holes is the channel's valence edge less the insulator's, and that for electrons is the insulator's conduction edge less the channel's. By our own rule, the glass's valence edge passes over one filled level for every 20 anions, which in oxides usually puts it 0.2 to 0.7 eV under the highest, and with nitrogen can put it further. Its conduction edge passes over up to as many empty levels that are spread over fewer than ten atoms.", "run_times": ["r²SCAN and HSE06 on the channel's crystal in our DFT code (4 atoms): 11 s on 16 vCPUs (Intel Xeon).", "melt, quench and vibrations of the glass with PET-MAD, 6 runs (98 atoms): 1,525 to 2,389 s each on 4 vCPUs (AMD EPYC).", "r²SCAN relaxation of the glass in our DFT code, 6 runs (98 atoms): 122 to 829 s each on 16 vCPUs (AMD EPYC).", "levels of the glass in our DFT code, once with HSE06 and twice with dielectric-dependent PBE0, 6 runs (98 atoms): 315 to 816 s each on 16 vCPUs (AMD EPYC, Intel Xeon).", "melt and quench of the insulator on the channel with PET-MAD, 10 runs (283 atoms): 979 to 1,652 s each on 16 vCPUs (AMD EPYC, Intel Xeon).", "r²SCAN relaxation of the stack in our DFT code, 10 runs (373 atoms): 483 to 778 s each on 16 vCPUs (Intel Xeon)."]}